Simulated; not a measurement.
{"material": "amorphous SiO₂/largely crystalline HfO₂ with an oxide layer of V", "family": "dipole layers between amorphous silica and largely crystalline hafnia", "design": {"dopant": "V", "codopant": null, "share": 50}, "added_cations_1e14_per_cm2": {"V": 7.26}, "method": "Learned potentials made this structure. NEP89 quenched the two films, and PET-MAD relaxed them, and then, with every mass set to 25 u, melted the middle of the stack at 5000 K, held it at 3200 K for 4.5 ps, cooled it to 1400 K in 9 ps and then to 100 K, and relaxed it. r²SCAN at 500 eV (PAW, Γ point, dipole correction) then relaxed it for up to 12 steps, towards 0.12 eV/Å. Atoms tagged 0 stayed where the potentials put them, and those tagged 2 moved as one body. The undoped stacks' and crystalline oxides' values were calculated beforehand in the DFT code, with the same PAW files. A threshold shift is the vacuum step of a blank, which is the same stack with a layer of HfO₂, less this stack's.", "check_against_measurements": "This method missed its check: for six elements, differences between mean shifts were 0.32 V off, where 0.25 was allowed and predicting no change gives 0.44. That supports a large change's direction, and not its size. The other quantities are unchecked. No measured shift was compared for V.", "limits": "There is no silicon channel, gate metal or fixed charge, and the layer was put at the interface by hand. The potentials have no explicit long-range electrostatics. PET-MAD's energies favour large dipoles more than r²SCAN's do, so it probably exaggerates differences between layers. The slab's free faces can set its gap. The melt's height is fixed by an assumed volume for each oxide, which the added thickness mostly repeats.", "note": "This is one small glass. Its step scatters from glass to glass by 0.6 to 1.2 V, depending on the layer, so only the mean of many is a prediction. A state's shares are as the DFT code divides it among the atoms, and another division would give other shares.", "zero_of_the_shifts": "The blank only adds HfO₂ to HfO₂, which should shift nothing, yet its vacuum step lies 0.26 ± 0.05 V from that of the stack with no layer, for an unknown cause. So the zero of these shifts is unsure by about that much, and those from the blank were mostly more negative than the measured ones.", "threshold_shift_of_all_cells_V": {"mean": -0.254, "standard_error": 0.067, "cells": 125, "mean_from_the_stack_with_no_layer": 0.003}, "r2SCAN": {"vacuum_step_hafnia_less_silica_eV": -0.801, "slab_gap_eV": 2.362, "highest_filled_state_shares": {"O": 0.95, "Si": 0.0, "Hf": 0.04, "V": 0.0}, "lowest_empty_state_shares": {"O": 0.28, "Si": 0.02, "Hf": 0.01, "V": 0.69}, "threshold_shift_V": -0.494, "largest_force_left_eV_per_angstrom": 0.073, "dopants": {"V": {"effective_coordination_number": 3.64, "oxygen_bond_angstrom": 1.708, "share_of_its_oxygens_on_Si": 0.28, "share_of_its_oxygens_on_Hf": 0.45}}, "Si_O_Si_bridges": 44, "oxygens_on_one_Si": 8, "O_O_bonds": 0}, "structure_from_the_learned_potentials": {"cell_angstrom": [10.5, 10.5, 30.0], "elements": "O O Si O O O O Si O O O Si O O O Si O Si Si O O O O O O O Si O Si Si O O O Si O O Si O Si O Si O O O O Si O O Si O Si O O O O Si O O Si O O Si Si O O Si Si O Si Si O O O O Hf O O O O O O O O O Hf Hf O Hf Hf O O Hf O Hf O O O Hf O Hf Hf O O O O O O Hf Hf O O O Hf Hf O O Hf O Hf O O Hf O O O Hf O O O O Hf Hf O Hf O O O Hf O O O O Hf Hf O O O O O O V O V O O O O V O O O V O O V O O V V O V O", "tags": "1000100110000110010010110010011010101111100110011111001110000100111100112212111222122212111221121121212122212211121212112222122111122211211121211111111111111111111111111111", "positions_angstrom": [[6.301, 9.059, 9.867], [10.329, 9.98, 5.42], [3.38, 1.358, 6.123], [6.757, 5.049, 8.317], [0.8, 9.07, 9.789], [6.169, 8.656, 5.62], [4.841, 9.188, 7.802], [2.85, 10.199, 11.736], [2.175, 6.72, 10.535], [3.032, 5.545, 5.195], [8.821, 7.913, 5.496], [7.364, 7.682, 6.164], [7.902, 3.769, 6.348], [8.072, 7.217, 10.239], [2.958, 2.071, 9.963], [0.332, 0.782, 6.239], [10.494, 8.426, 7.528], [4.239, 2.09, 9.044], [10.331, 9.633, 8.618], [9.469, 2.91, 8.344], [9.3, 4.9, 10.144], [4.723, 3.605, 8.944], [4.489, 5.666, 10.25], [5.377, 0.967, 9.347], [10.488, 4.592, 6.64], [1.016, 7.548, 5.23], [10.199, 3.696, 9.591], [3.54, 8.05, 5.858], [9.413, 3.357, 6.784], [3.834, 9.421, 14.391], [0.288, 8.004, 17.03], [0.295, 0.471, 7.842], [6.62, 3.602, 13.222], [10.304, 8.426, 5.898], [6.628, 1.139, 14.133], [1.853, 0.997, 5.803], [1.168, 7.947, 10.917], [7.181, 9.053, 14.862], [1.925, 2.525, 11.074], [3.374, 5.943, 12.738], [6.333, 2.685, 14.51], [9.912, 2.078, 5.916], [6.963, 6.157, 5.86], [6.631, 4.369, 10.796], [0.995, 4.542, 9.097], [3.625, 4.202, 5.961], [1.872, 6.428, 7.361], [1.875, 8.914, 12.006], [7.666, 8.435, 9.251], [3.715, 9.814, 10.359], [5.679, 4.743, 9.552], [7.414, 3.207, 15.612], [3.558, 1.579, 7.73], [3.666, 2.724, 5.272], [2.459, 4.054, 11.41], [5.002, 9.861, 9.322], [2.015, 1.119, 11.925], [4.324, 0.111, 5.656], [2.386, 6.914, 5.877], [5.187, 4.408, 6.329], [7.48, 7.823, 7.763], [9.08, 6.233, 11.039], [4.714, 9.126, 6.201], [2.556, 3.998, 7.185], [10.35, 7.148, 11.439], [6.966, 4.853, 12.303], [3.112, 5.544, 11.155], [0.339, 2.668, 10.671], [6.7, 4.818, 6.706], [1.29, 4.928, 7.596], [8.416, 5.562, 12.363], [8.801, 9.617, 9.175], [6.448, 5.776, 24.74], [1.197, 8.53, 22.98], [2.986, 3.365, 19.553], [1.189, 5.803, 22.789], [4.671, 2.186, 19.14], [3.067, 7.206, 21.084], [6.434, 4.975, 17.594], [4.701, 8.532, 22.968], [4.7, 0.557, 22.783], [6.448, 0.526, 24.736], [8.291, 0.824, 16.023], [2.945, 5.778, 24.734], [9.95, 9.65, 23.278], [8.196, 1.813, 24.373], [2.91, 4.65, 21.147], [8.196, 7.062, 24.37], [1.101, 0.831, 20.657], [2.967, 1.904, 20.986], [4.849, 9.705, 19.293], [4.697, 1.815, 24.367], [4.696, 3.281, 22.978], [4.794, 0.788, 20.665], [6.336, 4.618, 21.156], [9.947, 8.215, 24.805], [4.2, 7.039, 18.837], [8.199, 0.485, 20.713], [6.445, 8.218, 24.792], [4.791, 6.132, 20.711], [4.697, 7.067, 24.362], [8.122, 6.241, 15.864], [6.445, 2.967, 24.802], [3.348, 4.011, 17.256], [1.193, 3.278, 22.977], [9.944, 5.773, 24.74], [8.203, 8.527, 22.98], [9.965, 8.362, 18.999], [9.942, 4.397, 23.27], [9.944, 2.965, 24.798], [6.304, 7.864, 17.651], [10.104, 4.652, 21.1], [8.182, 6.012, 20.655], [2.944, 4.398, 23.27], [9.994, 9.932, 21.134], [2.951, 8.217, 24.791], [3.066, 8.561, 19.525], [9.951, 0.525, 24.749], [10.128, 3.553, 19.185], [6.521, 7.108, 20.481], [2.945, 2.966, 24.797], [2.95, 9.65, 23.266], [8.203, 0.551, 22.792], [4.698, 5.802, 22.785], [9.829, 7.208, 20.722], [1.196, 1.814, 24.369], [2.952, 0.526, 24.734], [2.684, 9.196, 17.566], [2.184, 3.396, 14.852], [6.458, 9.976, 21.22], [6.35, 3.454, 19.405], [6.447, 4.399, 23.272], [8.194, 3.274, 22.978], [1.194, 7.064, 24.369], [9.718, 1.899, 20.388], [6.641, 1.886, 20.676], [8.195, 5.802, 22.788], [1.224, 6.068, 20.716], [0.441, 10.454, 16.175], [2.818, 9.947, 20.999], [1.193, 0.555, 22.788], [9.266, 4.201, 17.241], [6.454, 9.65, 23.267], [4.477, 5.718, 17.354], [8.168, 9.541, 19.143], [2.538, 1.456, 16.723], [6.015, 6.095, 12.756], [6.425, 10.384, 17.298], [7.551, 2.183, 18.17], [2.782, 6.755, 16.551], [6.433, 9.213, 18.499], [3.852, 10.232, 13.001], [6.594, 10.382, 15.431], [4.824, 2.741, 15.102], [1.37, 2.214, 19.12], [2.37, 8.969, 14.899], [8.714, 6.745, 18.524], [8.119, 5.568, 17.282], [0.693, 10.249, 18.857], [8.212, 4.346, 19.503], [4.825, 5.577, 15.248], [0.964, 0.827, 17.369], [4.647, 4.693, 19.246], [10.172, 2.056, 17.399], [4.685, 6.368, 13.788], [4.783, 10.192, 15.424], [1.278, 4.755, 19.145], [1.896, 8.196, 16.471], [3.225, 2.858, 15.904], [1.305, 7.615, 19.349], [8.432, 2.303, 16.757], [4.645, 8.022, 14.071]]}, "structure_after_r2SCAN": {"cell_angstrom": [10.5, 10.5, 30.0], "elements": "O O Si O O O O Si O O O Si O O O Si O Si Si O O O O O O O Si O Si Si O O O Si O O Si O Si O Si O O O O Si O O Si O Si O O O O Si O O Si O O Si Si O O Si Si O Si Si O O O O Hf O O O O O O O O O Hf Hf O Hf Hf O O Hf O Hf O O O Hf O Hf Hf O O O O O O Hf Hf O O O Hf Hf O O Hf O Hf O O Hf O O O Hf O O O O Hf Hf O Hf O O O Hf O O O O Hf Hf O O O O O O V O V O O O O V O O O V O O V O O V V O V O", "tags": "1000100110000110010010110010011010101111100110011111001110000100111100112212111222122212111221121121212122212211121212112222122111122211211121211111111111111111111111111111", "positions_angstrom": [[6.305, 9.065, 9.86], [10.329, 9.98, 5.42], [3.38, 1.358, 6.123], [6.757, 5.049, 8.317], [0.826, 9.086, 9.782], [6.169, 8.656, 5.62], [4.841, 9.188, 7.802], [2.898, 10.25, 11.769], [2.253, 6.772, 10.622], [3.032, 5.545, 5.195], [8.821, 7.913, 5.496], [7.364, 7.682, 6.164], [7.902, 3.769, 6.348], [8.096, 7.234, 10.23], [2.933, 2.12, 9.95], [0.332, 0.782, 6.239], [10.494, 8.426, 7.528], [4.226, 2.096, 9.047], [10.331, 9.633, 8.618], [9.469, 2.91, 8.344], [9.317, 4.932, 10.112], [4.723, 3.605, 8.944], [4.518, 5.656, 10.283], [5.368, 0.976, 9.349], [10.488, 4.592, 6.64], [1.016, 7.548, 5.23], [10.207, 3.706, 9.591], [3.54, 8.05, 5.858], [9.413, 3.357, 6.784], [4.141, 9.571, 14.394], [0.781, 8.21, 17.28], [0.295, 0.471, 7.842], [6.686, 3.768, 13.313], [10.304, 8.426, 5.898], [7.119, 1.356, 14.167], [1.853, 0.997, 5.803], [1.22, 8.0, 10.94], [7.604, 9.263, 14.858], [1.947, 2.574, 11.103], [3.5, 5.976, 12.816], [6.852, 2.885, 14.644], [9.912, 2.078, 5.916], [6.963, 6.157, 5.86], [6.655, 4.365, 10.814], [1.009, 4.545, 9.097], [3.625, 4.202, 5.961], [1.872, 6.428, 7.361], [1.898, 8.985, 12.036], [7.67, 8.444, 9.248], [3.723, 9.832, 10.368], [5.692, 4.731, 9.567], [8.114, 3.48, 15.478], [3.558, 1.579, 7.73], [3.666, 2.724, 5.272], [2.491, 4.093, 11.47], [5.004, 9.868, 9.324], [2.072, 1.175, 11.958], [4.324, 0.111, 5.656], [2.386, 6.914, 5.877], [5.187, 4.408, 6.329], [7.48, 7.823, 7.763], [9.13, 6.269, 11.014], [4.714, 9.126, 6.201], [2.556, 3.998, 7.185], [10.397, 7.18, 11.408], [7.031, 4.928, 12.289], [3.172, 5.579, 11.241], [0.358, 2.708, 10.694], [6.7, 4.818, 6.706], [1.29, 4.928, 7.596], [8.495, 5.596, 12.348], [8.802, 9.627, 9.165], [6.981, 5.948, 24.91], [1.731, 8.702, 23.149], [3.498, 3.547, 19.73], [1.723, 5.974, 22.958], [5.16, 2.357, 19.322], [3.621, 7.386, 21.247], [6.952, 5.238, 17.666], [5.235, 8.704, 23.138], [5.234, 0.728, 22.953], [6.981, 0.698, 24.905], [8.736, 1.05, 16.065], [3.479, 5.949, 24.904], [10.484, 9.822, 23.447], [8.729, 1.984, 24.542], [3.449, 4.831, 21.314], [8.73, 7.233, 24.54], [1.623, 1.026, 20.823], [3.467, 2.092, 21.161], [5.409, 9.901, 19.413], [5.231, 1.986, 24.536], [5.23, 3.452, 23.147], [5.315, 0.954, 20.827], [6.851, 4.749, 21.308], [10.481, 8.386, 24.974], [4.752, 7.214, 18.981], [8.718, 0.648, 20.891], [6.979, 8.389, 24.961], [5.33, 6.284, 20.878], [5.231, 7.238, 24.531], [8.763, 6.546, 16.064], [6.979, 3.139, 24.971], [3.831, 4.205, 17.417], [1.727, 3.449, 23.146], [10.478, 5.944, 24.91], [8.737, 8.698, 23.149], [10.476, 8.569, 19.26], [10.476, 4.568, 23.44], [10.478, 3.137, 24.967], [6.837, 8.07, 17.791], [10.616, 4.818, 21.26], [8.708, 6.147, 20.828], [3.477, 4.57, 23.44], [10.519, 10.068, 21.264], [3.484, 8.388, 24.961], [3.618, 8.721, 19.687], [10.484, 0.696, 24.919], [10.643, 3.739, 19.335], [7.056, 7.251, 20.715], [3.478, 3.138, 24.967], [3.484, 9.821, 23.436], [8.736, 0.723, 22.962], [5.232, 5.973, 22.954], [10.353, 7.368, 20.938], [1.729, 1.985, 24.539], [3.485, 0.697, 24.903], [3.201, 9.374, 17.733], [2.927, 3.499, 14.932], [6.978, 10.166, 21.395], [6.852, 3.636, 19.495], [6.981, 4.57, 23.441], [8.727, 3.445, 23.147], [1.728, 7.235, 24.538], [10.236, 2.064, 20.552], [7.208, 2.033, 20.697], [8.728, 5.973, 22.958], [1.75, 6.255, 20.896], [0.888, 10.653, 16.367], [3.386, 10.134, 21.139], [1.726, 0.726, 22.958], [9.807, 4.438, 17.393], [6.987, 9.821, 23.436], [4.98, 5.907, 17.486], [8.656, 9.789, 19.236], [2.999, 1.649, 16.916], [6.101, 6.209, 12.675], [6.852, 10.585, 17.281], [7.847, 2.49, 18.033], [3.28, 6.954, 16.716], [6.952, 9.473, 18.543], [3.967, 10.318, 12.978], [6.995, 10.581, 15.428], [5.518, 2.839, 15.578], [1.876, 2.405, 19.274], [2.735, 9.155, 15.068], [9.227, 6.941, 18.752], [8.672, 5.808, 17.446], [1.201, 10.449, 19.031], [8.717, 4.487, 19.64], [5.152, 5.737, 15.28], [1.416, 1.026, 17.562], [5.166, 4.868, 19.372], [10.573, 2.209, 17.627], [4.852, 6.47, 13.814], [5.183, 10.373, 15.307], [1.789, 4.952, 19.32], [2.365, 8.383, 16.665], [3.819, 2.985, 16.129], [1.828, 7.83, 19.571], [8.93, 2.528, 16.772], [4.874, 8.141, 14.026]]}, "run_times": ["melt and quench of 2 cells with the learned potential PET-MAD, 64 runs (172 atoms): 2,081 to 5,936 s each on 4 vCPUs (AMD EPYC, Intel Xeon).", "r²SCAN relaxation, 128 runs (172 atoms): 104 to 733 s each on 16 vCPUs (AMD EPYC, Intel Xeon).", "HSE06 single point, 4 runs (172 atoms): 557 to 805 s each on 16 vCPUs (AMD EPYC)."]}